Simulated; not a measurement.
{"formula": "NdVO4", "space_group": "I4_1/amd", "property": "the electronic and static permittivities, Born charges and optical vibrations at Γ", "method": {"name": "the dielectric response, starting from the crystal as relaxed in BLYP", "program": "our DFT code", "run_in": "BLYP", "as_run": ["Our DFT code calculated the response to a field and the vibrations at Γ by perturbation theory in BLYP, for the relaxed crystal."], "by_quantity": ["birefringence: BLYP, of the electrons alone, at long wavelengths; in size", "refractive index: BLYP, of the electrons alone, at long wavelengths"], "in_general": "Perturbation theory gives the electronic permittivity and, except in most magnets, the Born charges. Where it can't take the ground state's functional, another stands in. Harmonic vibrations give the ions' part. Against measurements, r²SCAN's electronic permittivity was typically 5% off (HSE06's 2%), at worst 31% high or 66% low, and the top frequency 3%. Across 120 crystals, r²SCAN's static permittivity was typically 4% off below 20, and 21% above. Our DFT code gives the electrons' response and force constants. A repeat uses VASP. Our own scripts take slopes where runs give only forces or Berry phases, impose symmetry and sum rules, find the modes, and apply Gonze and Lee's formulas.", "caveats": ["Our PAW files hold the 4f electrons of Nd in the core, as those of a trivalent ion, so its 4f moments and levels are left out unless a method treats that shell by name."]}, "notes": ["Our DFT code calculated the response to a field and the vibrations at Γ by perturbation theory in BLYP, for the relaxed crystal."], "structure": {"origin_choice": 2, "cell": {"a": 7.493, "c": 6.534}, "sites": [["Nd", "4a", 0, 0.75, 0.125], ["V", "4b", 0, 0.25, 0.375], ["O", "16h", 0, 0.0713, 0.2067]], "relaxed_in": "BLYP", "starting_structure": "a measured one from the Crystallography Open Database"}, "values": {"electronic_permittivity": 4.06, "static_permittivity": 11.9, "refractive_index": 2.015, "birefringence": 0.222, "lowest_optical_vibration_at_Γ_in_cm⁻¹": 103, "highest_vibration_at_Γ_without_the_longitudinal_shift_in_cm⁻¹": 843, "highest_vibration_at_Γ_with_the_longitudinal_shift_in_cm⁻¹": 896}, "notes_on_the_results": {"notes": ["Electronic permittivity ε∞, with the ions held: 3.76 in the plane of a and b and 4.67 along c, with a mean of 4.06. Well below the gap and above the vibrations, the mean gives a refractive index of 2.015, and the birefringence is 0.222, with the higher index for a field along c.", "Born charges in e, as means over directions: Nd +4.50 (principal values +4.19, +4.19 and +5.13), V +3.65 (principal values +3.17, +3.17 and +4.61), O −2.04 (principal values −3.88, −1.48 and −0.75).", "Static permittivity, with the ions free and the cell held: 10.3 in the plane of a and b and 15.1 along c, with a mean of 11.9. Of the 7.86 that the ions add to the mean, 3.14 comes from the vibration at 156 cm⁻¹ (kinetic energy 39% Nd, 33% O and 28% V), 2.90 from that at 204 cm⁻¹ (45% O, 43% Nd and 12% V) and 0.89 from that at 738 cm⁻¹ (66% O and 34% V). The polar vibrations' mean frequency, weighted by what each adds and taken over inverse squares, is 195 cm⁻¹.", "Optical vibrations at Γ, without the longitudinal shift, run from 103 to 843 cm⁻¹, and number 33. The lowest one's kinetic energy is 100% O, and the highest one's 100% O. With the field that a long polar wave brings, the highest frequency in any direction is 896 cm⁻¹, and that vibration's kinetic energy is 66% O and 34% V."]}, "run_times": {"this_calculation": ["Our DFT code, BLYP DFPT Γ-point phonons, permittivity and Born charges with their ground state (12 atoms, 72 k-points): 37 s on 16 vCPUs (AMD EPYC)."]}}